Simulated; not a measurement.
{"title": "Electromigration: the electrons' wind on dissolved Cr as it jumps into a vacancy of Mo", "method": "Plane-wave PAW DFT, at 570 eV with a Fermi–Dirac smearing of 0.1 eV and no spin–orbit coupling, in a cell of 64 sites at the cold lattice. r²SCAN relaxed this named jump's ends, from shaken starts, and its path, by a nudged elastic band of five images, and searched its start and top for lower electronic states. Other routes through the crystal weren't searched here. On a spline through that band, and with no further relaxation, 17 images (half of them by symmetry) gave self-consistent Hamiltonians on 5×5×5 k-points, which the program projected on s, p and d orbitals on 2×2×2. The highest energy is that of a parabola through the top three. The wind is from our own script, and not from that program. It sets each Hamiltonian into the infinite crystal, solves for the scattered waves at the Fermi level (broadened by 0.06 eV) to all orders, fills them as a current would with one relaxation time for all, in both spins, and sums their work on the atom and its yielding neighbours. Between images it interpolates the Hamiltonians by a cubic, and takes more points of that wherever the force peaks. PBEsol and RPBE take the same path, scaled to each one's own volume of the crystal, and start from the same spin state. This is a jump in the bulk, whereas atoms in a thin line mostly move along its boundaries and faces.", "our tests": "From cells of 64 sites to ones of 108 or 125, r²SCAN's K changed by 1 to 11% for the own atoms of Al, Cu and Mo, by 9 µΩ·cm (over half of a value near zero) for Rh's, and by 40% for Ni in NiAl. From about 100 sites to twice as many, it changed by 7% for that jump and by 4% for one of Al in CuAl2. Twice as many images changed it by 2% or less for Mn in Cu and Nb in Al3Nb, by 3 and 12 µΩ·cm (17% and nearly all, of values near zero) for Ir in IrAl and Rh in RhSi, and by 6 to 48% for Co in Cu, Rh, Ir, W and Co2Si, whose electronic state seems to switch on the way. A band of 11 images changed it by at most 5% in five crooked jumps, and twice the broadening raised Mo's by 11%. On unrelaxed jumps in PBEsol, a rough second route through the program's own linear response gave the force at the top within about 15% in Cu and Al and 35% in Mo. The single relaxation time is untested, and matters most where electrons and holes nearly cancel.", "lab check": "This method missed its lab check. Against 14 firmly measured effective charges times resistivities, nearly all in noble or simple metals, the main method had the wrong sign in 1 (sodium, whose cold cell distorted), and erred by a factor of 1.7 on average, with a wrong sign counted as tenfold. Against 14 less certain ones it had the wrong sign in 4, and the factor was 3.3. In transition metals its sign was wrong in 3 of 4. Most measurements include the direct force, and laboratories differ severalfold. We found none for Ru, Mo, Rh, Ir, W or a compound.", "host": {"formula": "Mo", "structure": "bcc", "space group": "Im-3m (229)", "a, b and c in r²SCAN, Å": [3.151, 3.151, 3.151]}, "jump": {"sites": "from the Mo site to another", "length, Å": 2.73, "in units of a, b and c": [0.5, 0.5, 0.5]}, "result": {"about": "K is the current's work over the whole jump, divided by the jump's length, the charge e and the current density. It's negative where the atom is pushed along the electrons' flow, towards the anode, and K over the metal's resistivity is the wind's part of this jump's effective charge Z*. The field's direct force isn't in it. An element's measured Z* combines all the jumps that carry it through the crystal, and a solute's also has the flow of vacancies around it.", "the wind's coefficient K, in µΩ·cm, for a current along the jump": {"r²SCAN": -116, "PBEsol": -60, "RPBE": -100}, "K with the Fermi level 0.05 eV lower and higher, in r²SCAN": [-118, -111], "direction": "As calculated, with the current along the jump, the wind pushes it along the electrons' flow in each method, and their range is 61% of their mean. K's real sign may be the opposite, since this method often had the wrong sign against the few, uncertain measurements in transition metals. This record's doubts may reach the sign too.", "the size of its mean force at 10 MA/cm², in r²SCAN, eV/µm": 0.12, "the highest energy over the start, with no current, eV": {"r²SCAN": 1.14, "PBEsol": 1.23, "RPBE": 1.07}, "rates": {"about": "The common logarithm of (kT/h) exp(−E/kT), per second, for this jump once the vacancy is there, with the highest energy as E. The prefactor is assumed, so it may be a power of ten or two off. In our tests, larger cells changed such barriers by up to 7%, or by up to about 2.5 powers of ten at 105 °C.", "105 °C": {"r²SCAN": -2.3, "PBEsol": -3.5, "RPBE": -1.4}, "400 °C": {"r²SCAN": 4.6, "PBEsol": 3.9, "RPBE": 5.1}}}, "along the path, in r²SCAN": {"the atom's progress along the jump at each image, Å": [0.0, 0.17, 0.33, 0.5, 0.67, 0.84, 1.02, 1.19, 1.36, 1.54, 1.71, 1.89, 2.06, 2.23, 2.4, 2.56, 2.72], "energy at each image, eV": [0.0, 0.07, 0.24, 0.46, 0.68, 0.87, 1.02, 1.11, 1.14, 1.11, 1.02, 0.87, 0.68, 0.46, 0.24, 0.07, 0.0], "K in each stretch between images, µΩ·cm": [-114, -183, -217, -193, -119, -51, -29, -32, -32, -29, -51, -119, -193, -216, -185, -115], "its nearest atoms in r²SCAN, Å": {"at the start": ["6 Mo at 2.72", "1 Mo at 2.75", "2 Mo at 3.10", "1 Mo at 3.11", "3 Mo at 3.13"], "at the top": ["6 Mo at 2.66"]}, "its moment at each image, μB": [2.2, 2.4, 2.7, 2.8, 2.9, 2.9, 2.9, 2.8, 2.7, 2.8, 2.9, 2.9, 2.9, 2.8, 2.7, 2.4, 2.2], "the whole defect's resistivity, µΩ·cm per at.%": {"by our script, with Ziman's formula, along the jump": {"at the start": 8.06, "at the middle image": 11.2}, "at the start, as a mean over directions": {"by that formula": 8.4, "by the program's own solver, in r²SCAN": 6.95}}}, "doubts": ["Some of these results are doubtful; see the notes after them."], "series": ["The electrons' wind on dissolved Cr in conductors for wiring", "The electrons' wind on atoms that jump 2.73 Å into a vacancy of Mo"], "structures, in r²SCAN": {"crystal": {"primitive vectors, Å": [[-1.5755, 1.5755, 1.5755], [1.5755, -1.5755, 1.5755], [1.5755, 1.5755, -1.5755]], "atoms, Å": ["Mo 0 0 0"], "supercell, in primitive vectors": [[4, 0, 0], [0, 4, 0], [0, 0, 4]]}, "the jump's two sites, Å": [[0.0, 0.0, 0.0], [1.5755, 1.5755, 1.5755]], "the atom and its nearest at the start, from its first site": ["Cr 0.002 0.002 0.002", "Mo 1.581 1.581 -1.546", "Mo -1.546 1.582 1.58", "Mo 1.582 -1.548 1.582", "Mo -1.567 -1.567 1.575", "Mo 1.576 -1.566 -1.566", "Mo -1.567 1.576 -1.568", "Mo -1.584 -1.584 -1.584", "Mo 3.106 0.015 0.016", "Mo 0.016 0.014 3.107", "Mo 0.014 3.108 0.014", "Mo -0.004 -3.126 -0.004", "Mo -3.127 -0.004 -0.005", "Mo -0.003 -0.003 -3.127", "Mo 0.009 3.136 3.136", "Mo 3.137 3.138 0.008", "Mo 3.138 0.008 3.137"], "the atom and its nearest at the top, from its first site": ["Cr 0.788 0.788 0.788", "Mo 1.602 1.604 -1.61", "Mo 3.185 -0.027 -0.029", "Mo -1.61 1.603 1.604", "Mo -0.027 -0.029 3.186", "Mo 1.604 -1.611 1.606", "Mo -0.028 3.186 -0.03", "Mo 0.022 3.104 3.102", "Mo 1.553 -1.528 -1.527", "Mo -1.53 1.554 -1.528", "Mo 3.105 0.022 3.104", "Mo -1.53 -1.531 1.553", "Mo 3.106 3.107 0.022", "Mo 1.576 4.689 1.576", "Mo 1.577 1.576 4.689", "Mo 0 -3.113 0", "Mo -0.001 0 -3.113", "Mo -3.115 0 -0.002", "Mo 4.69 1.576 1.578", "Mo 3.156 3.155 3.158", "Mo -1.581 -1.58 -1.582"]}, "notes_on_the_results": {"doubts": ["In PBEsol the atom's moment changes by over 0.7 μB between two images, so the work there is rough.", "The functionals differ widely here. A magnetic defect's scattering depends on how near each puts its spin-split levels to the Fermi level, so the first one's value is no surer than the others'."]}, "run_times": ["r²SCAN relaxation of the perfect crystal (1 atoms): 5 s on 8 vCPUs (AMD EPYC).", "r²SCAN relaxations and nudged elastic band in the DFT code (63 atoms): 6,091 s on 16 vCPUs (Intel Xeon 6975P-C).", "r²SCAN single points along a jump, with their models in local orbitals, in the DFT code (63 atoms): 10,435 s on 16 vCPUs (Intel Xeon).", "PBEsol stresses of the perfect crystal, for its volume, in the DFT code (1 atoms): 10 s on 8 vCPUs (AMD EPYC).", "PBEsol single points along a jump, with their models in local orbitals, in the DFT code (63 atoms): 1,802 s on 16 vCPUs (AMD EPYC).", "RPBE stresses of the perfect crystal, for its volume, in the DFT code (1 atoms): 6 s on 8 vCPUs (AMD EPYC).", "RPBE single points along a jump, with their models in local orbitals, in the DFT code (63 atoms): 2,528 s on 16 vCPUs (Intel Xeon).", "r²SCAN residual resistivity in the DFT code (63 atoms): 238 s on 16 vCPUs (AMD EPYC)."]}